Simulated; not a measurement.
{"formula": "Fr2TeBr4Cl2", "space_group": "I4/mmm", "property": "spin–orbit splittings at the band edges", "method": {"name": "r²SCAN with spin–orbit coupling", "program": "dft", "known_error": "In our tests on 11 semiconductors with no atom heavier than tellurium, r²SCAN's split-off energies were typically 5% under the measured ones (in Carrier and Wei, arXiv:cond-mat/0403409), while its gaps are usually too narrow, and its spin splittings have had only one test against measurement (Sakano et al., arXiv:1205.3005)."}, "notes": ["The bands, and so the gap, were made self-consistent with spin–orbit coupling, with no atom moved.", "The crystal has an inversion, which with time reversal keeps every level twofold, so no band's spins are split.", "Coordinates of k are in the reciprocal axes of the conventional cell.", "The remaining notes are on the crystal's structure and ground state.", "Nearly all the compounds of Fr from which the hull is built are copies of like elements' compounds, so a missing competing phase is likelier than usual.", "The gap of a halide in r²SCAN+rVV10 is typically 25 to 35% too narrow, by our tests."], "structure": {"cell": {"a": 7.633, "c": 10.901}, "sites": [["Fr", "4d", 0, 0.5, 0.25], ["Te", "2a", 0, 0, 0], ["Br", "8h", 0.2518, 0.2518, 0], ["Cl", "4e", 0, 0, 0.2349]], "relaxed_in": "r²SCAN+rVV10", "starting_structure": "a guess, made by putting other elements into another crystal's structure, with its cell estimated from like compounds, by learned potentials and a fit to DFT's volumes"}, "values": {"r²SCAN_gap_without_the_coupling_eV": 2.25, "r²SCAN_gap_with_the_coupling_eV": 2.16, "valence_top_at": "zone-boundary point k = (0.5, 0.5, 0.5)", "conduction_bottom_at": "zone-boundary point k = (0.5, 0, 0.5)", "valence_spin_splitting_meV": 0, "valence_spin_splitting_coefficient_α_eV_Å": 0, "conduction_spin_splitting_meV": 0, "conduction_spin_splitting_coefficient_α_eV_Å": 0}, "ground_state": {"method": "r²SCAN+rVV10", "program": "dft", "energy_above_hull_meV_per_atom": 3, "magnetic_order": "none"}, "notes_on_the_results": {"notes": ["Without the coupling, the conduction edge at the zone-boundary point k = (0.5, 0, 0.5) has three levels within 1.15 eV. With it, the second pair of levels there lies 1.08 eV higher than the first, and the third 1.40 eV higher. The closest fit to one threefold level has a split-off energy of 579 meV. That doesn't count as a value, since levels so far apart may be unrelated, and fit by chance.", "Without the coupling, the valence edge isn't a threefold level that lies clear of the other bands, so it gets no split-off energy."]}, "run_times": {"this_property": ["r²SCAN single point, 2 runs (9 atoms): 10 s (5×5×5 k-mesh) and 11 s (3×3×3 k-mesh) on 4 vCPUs (Intel Xeon).", "r²SCAN single point with band energies, 3 runs (9 atoms, 3×3×3 k-mesh): from 8 s (bands at 10 k-points) to 15 s (bands at 44 k-points) on 4 vCPUs (Intel Xeon), summing to 37 s.", "r²SCAN+SOC single point with band energies (9 atoms, 3×3×3 k-mesh, with a search for the band edges over many further k-points): 1.8 min on 16 vCPUs (Intel Xeon).", "Together these used 33 vCPU-minutes."]}}